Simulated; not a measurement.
{"formula": "YMgInTe3", "space_group": "Cmcm", "property": "surface energy and band edges", "of": {"face": "(0 4 1)", "terminations": ["In, with Te (out of YTe2) at 0.83 Å, Te (out of MgTe) at 2.22 Å, Y at 2.61 Å, Mg (out of MgTe) at 2.97 Å and In at 3.56 Å beneath it as cut", "Te (out of MgTe), with Mg (out of MgTe) at 0.74 Å, In at 1.33 Å, Te at 1.95 Å, YTe (out of YTe2) at 2.16 Å, Te at 2.37 Å and MgTe at 3.57 Å beneath it as cut"]}, "method": {"name": "r²SCAN+rVV10 on a slab", "program": "dft"}, "notes": ["The cut isn't flat, but goes round some atoms.", "The cut breaks 13.8 In–Te (3.45 to 3.95 Å), 0.9 Mg–Te (2.74 Å) and 0.9 Y–Te (3.14 Å) bonds per nm², for the two new faces together.", "The slab's two sides differ, so its energy and stress are their means, and any pair of numbers is in the order of the terminations.", "The slab is bare and stoichiometric. A learned potential (PET-OMat) chose its cut.", "The values leave out spin–orbit coupling.", "The remaining notes are on the crystal's structure and ground state.", "The gap in r²SCAN+rVV10 is typically 20 to 30% too narrow, by our tests."], "caution": "Some of these results are doubtful; see the notes after them.", "structure": {"cell": {"a": 4.444, "b": 14.933, "c": 11.675}, "sites": [["Y", "4a", 0, 0, 0], ["Mg", "4c", 0, 0.4628, 0.25], ["In", "4c", 0, 0.7542, 0.25], ["Te", "4c", 0, 0.0774, 0.25], ["Te", "8f", 0, 0.3616, 0.0539]], "relaxed_in": "r²SCAN+rVV10", "starting_structure": "a calculated one from the Open Quantum Materials Database", "slab": {"atoms": 60, "thickness_A": 17.8, "surface_cell": {"a": 4.44, "b": 24.62, "gamma": 84.8}}}, "values": {"mean_surface_energy_J_per_m2": null, "ionisation_energy_eV": null, "electron_affinity_eV": null}, "ground_state": {"method": "r²SCAN+rVV10", "program": "dft", "energy_above_hull_meV_per_atom": 65, "magnetic_order": "none"}, "notes_on_the_results": {"notes": ["As cut, the slab has an electric field inside, from a polar cut or from charge that passes between its sides, and it wasn't relaxed. Another termination of this face needn't have one. Such a field tilts a slab's levels, and makes its energy depend on its thickness. So its figures are unreliable, and none is given as a value."], "on_the_method": {"known_error": "None applies, since it gives no value."}}, "run_times": {"this_property": ["The learned potential PET-OMat, first guess at the structure, which DFT may not use (12 atoms): 9 s on 4 vCPUs (AMD EPYC).", "The learned potential PET-OMat, screening and relaxations of candidate slabs, 4 runs (at most 128 atoms): from 71 s (1 face) to 4.2 min (14 faces) on 16 vCPUs, summing to 8.9 min.", "r²SCAN+rVV10 relaxation in a fixed cell, 6 runs (cell with vacuum): from 26 s (36 atoms, 8 k-points, 4 steps) to 82 s (72 atoms, 4 k-points, 7 steps) on 16 vCPUs (AMD EPYC), summing to 4.5 min.", "r²SCAN+rVV10 single point, 6 runs: from 12 s (12 atoms, 32 k-points) to 54 s (24 atoms, 10 k-points, cell with vacuum) on 4 vCPUs (AMD EPYC), summing to 2.5 min.", "r²SCAN+rVV10 single point, 8 runs (cell with vacuum): from 13 s (36 atoms, 3 k-points) to 53 s (60 atoms, 10 k-points) on 16 vCPUs (AMD EPYC), summing to 4.0 min.", "r²SCAN+rVV10 single point with band energies, 3 runs (cell with vacuum): from 35 s (36 atoms, 10 k-points, bands at 21 k-points) to 94 s (72 atoms, 4 k-points, bands at 12 k-points) on 16 vCPUs (AMD EPYC), summing to 3.5 min.", "r²SCAN+rVV10 single point with band energies, 2 runs (12 atoms, bands at 1 k-point): 10 s (24 k-points) and 13 s (48 k-points) on 4 vCPUs (AMD EPYC).", "HSE06 single point with band energies (12 atoms, 48 k-points, bands at 2 k-points): 24 s on 32 vCPUs (AMD EPYC).", "HSE06 single point, 3 runs (cell with vacuum): from 51 s (24 atoms, 6 k-points) to 2.7 min (48 atoms, 4 k-points) on 16 vCPUs (AMD EPYC), summing to 4.5 min.", "Together these used 7.2 vCPU-hours.", "These runs were for 4 cuts of its faces together."]}}